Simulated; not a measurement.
{"property": "adsorption energy", "adsorbate": "MoF6", "adsorbate_name": "molybdenum hexafluoride", "adsorbate_formula": "F6Mo", "surface": "bare Al(111)", "series": ["Adsorption of compounds of Mo on bare Al(111), changing the ligands", "Adsorption of the compounds MF6 on bare Al(111), changing the central atom M", "Adsorption of MoF6 on the close-packed faces of bare metals, changing the metal"], "definition": "The energy of the slab with one adsorbate, less those of the relaxed clean slab and the free adsorbate, so that a negative one means binding. It has no zero-point, thermal or spin–orbit term.", "method": "Plane-wave PAW DFT, with a dipole correction and Gaussian smearing of 0.2 eV, extrapolated to none. r²SCAN+rVV10 relaxed the slabs at a cutoff of 570 eV with a shifted 2×2 mesh, and their energies are single points with a Γ-centred 3×3 mesh. rev-vdW-DF2 and vdW-DF2 each relaxed the lowest structure and its references again, with no search of its own (so a looser form may be lower in it) and with the slab scaled to its own lattice, at 510 eV (570 for vdW-DF2). The free adsorbate is in a box, at Γ with 0.01 eV of smearing. The DFT code's cutoffs are the middle of a smooth edge, and its single points have its search for lower electronic states. Its runs with the adsorbate are spin-polarised, with a free moment.", "slab": "The slab was cut from the bulk crystal, with 4 atomic layers. The lowest 2 are held at the bulk's places. Its cell has 64 Al, and one adsorbate on one side, which is 0.91 per nm².", "search": "The learned potential PET-MAD with D3 and another learned potential proposed poses from 240 starts and 48 further moves. DFT took a few steps in 9 trials, and went on to relax 4. The search was for the whole molecule, and didn't look for its reactions, whose products may lie much lower. Starts were put in contact, so a barrier may lie between the gas and a structure here.", "known_errors": "Against 16 measured energies of NH₃ and small organic molecules on Cu, Ag, Au and Pt, r²SCAN+rVV10 failed our check. It missed them by 0.22 eV on average (31% of their mean), always binding too strongly, and changes between like cases by 0.22 eV (42%). The other methods' errors in the energies were 11% in rev-vdW-DF2, 34% in vdW-DF2 and 55% in RPBE (4 cases). None of those adsorbates had F or Mo. Against the RPA on its own structures, on Cu, Ru, Mo and TiN, r²SCAN+rVV10 bound molecules more strongly by 0.42 eV on average (44%, in 38 cases), and atoms and radicals by 0.45 eV (12%, in 17). rev-vdW-DF2 did so by 21% and 13%. In 70 random cases, two searches that were at least as thorough as this one differed by over 0.05 eV in five (by up to 1.2 eV, or about 50%), and in a sixth only one of them found a minimum with the molecule whole. So a lower structure is missed in a few per cent or more. In 25 cases, 1.3 to 2 times the area moved the energy by 0.02 eV on average (1%), and 0.19 at most. On ten metallic faces two more held layers moved CO's and O's energies by 0.06 eV on average (2%), and by 0.13 at most.", "doubts": ["Some of these results are doubtful; see the notes after them."], "adsorption_energy_eV": {"r²SCAN+rVV10": -3.64, "rev-vdW-DF2": -3.02, "vdW-DF2": -3.71}, "lower_product_from_another_start": {"about": "So in r²SCAN+rVV10 the whole adsorbate is at best metastable. The barrier to this wasn't calculated and may be high, and other products may lie lower.", "spin": "Unlike the main structure, this one was calculated without spin, and wasn't tested for a magnetic state.", "binding": "It is split into F4Mo (bonded to the surface's Al) and 2 × F (bonded to the surface's Al). Within the adsorbate 2 Mo–F bonds opened.", "energy_from_the_same_zero_eV": {"r²SCAN+rVV10": -4.0, "rev-vdW-DF2": -3.92, "vdW-DF2": -4.98}}, "log10_of_the_desorption_rate_per_s": {"about": "Only an estimate, which takes the binding energy for the barrier. Its prefactor of 1e16 per second is assumed, and could be off by two or three powers of ten. Each 0.1 eV of error in the energy is about another, and r²SCAN+rVV10 mostly binds too strongly, so the true rate is probably higher, and may lie outside the range. A reaction may come first.", "150 °C": {"r²SCAN+rVV10": -27, "range_over_the_functionals": [-28, -20]}, "300 °C": {"r²SCAN+rVV10": -16, "range_over_the_functionals": [-17, -11]}}, "in_r²SCAN+rVV10": {"geometry": {"about": "A bond here is a distance within 0.4 Å of the sum of two covalent radii, or 0.3 Å with H.", "binding": "3 of its F are each bonded to 1 Al of the surface.", "bonds_to_the_surface": {"adsorbate F (which had bonds to 1 Mo) to surface Al": {"ang": [1.78, 1.78, 1.81], "bond_index_ICOBI": [0.41, 0.41, 0.38]}}, "height_of_its_lowest_F_over_the_outermost_Al_ang": 1.98, "its_most_changed_bonds_free_and_adsorbed_ang": {"Mo–F": [[1.829, 2.146], [1.829, 2.144], [1.829, 2.089], [1.829, 1.864]]}, "largest_move_in_the_slab_but_for_H_ang": {"Al": 0.22}, "shortest_distance_to_its_periodic_images_ang": 8.37}, "parts_of_the_energy_eV": {"straining_the_slab": 0.19, "straining_the_adsorbate": 3.05, "joining_the_two_in_those_shapes": -6.88}, "rVV10's_term_within_the_whole_eV": -0.23, "bader_charges_e": {"warning": "Some basins in these runs were ill defined or lay off the nuclei, so these charges are less sure than usual.", "net_on_the_adsorbate's_atoms": -1.95, "at_its_closest_bonds_before_and_after": {"adsorbate F (which had bonds to 1 Mo)": [-0.54, -0.88], "surface Al": [0.01, 0.71]}}, "dipole_of_the_free_adsorbate_debye": 0.0, "work_function_clean_and_covered_eV": [4.17, 5.53], "moments_muB": {"free_adsorbate": 0.0, "clean_slab": 0.0, "slab_with_the_adsorbate": 1.99, "of_which_on_the_adsorbate_by_hirshfeld": 1.97}, "other_relaxed_structures": [{"binding": "3 of its F are each bonded to 1 Al of the surface.", "closest_bonds": ["adsorbate F (which had bonds to 1 Mo) to surface Al, 1.79 Å", "adsorbate F (which had bonds to 1 Mo) to surface Al, 1.79 Å"], "spin": "Unlike the main structure, this one was calculated without spin, and wasn't tested for a magnetic state."}], "structure": {"about": "In Å, from the slab's nearest atom, with z along the outward normal.", "cell_ang": [[11.281, 0.0, 0.0], [-5.641, 9.77, 0.0], [0.0, 0.0, 28.0]], "adsorbate": ["Mo 0.02 -1.69 3.20", "F -1.38 -0.97 4.20", "F 1.36 -2.59 1.79", "F -0.07 -3.25 4.21", "F 1.54 -0.80 3.75", "F -1.31 -2.47 1.79", "F -0.09 -0.09 1.78"], "nearest_atoms_of_the_slab": ["Al 0.00 0.00 0.00", "Al 1.48 -2.57 0.01", "Al -1.47 -2.56 -0.01", "Al -2.85 -0.07 -0.27", "Al 0.00 -4.99 -0.27", "Al -1.42 2.39 -0.26", "Al 2.84 -4.99 -0.25", "Al 1.41 2.39 -0.25", "Al 4.26 -2.53 -0.24", "Al 2.83 -0.07 -0.25", "Al -2.84 -4.98 -0.24", "Al -4.25 -2.53 -0.24"]}}, "as_the_other_functionals_relaxed_it": {"rev-vdW-DF2": {"lattice_longer_by_percent": 1.3, "bond_from_its_F_to_Al_ang": 1.81}, "vdW-DF2": {"lattice_longer_by_percent": 2.6, "bond_from_its_F_to_Al_ang": 1.8}}, "orbital_levels_from_the_vacuum_eV": {"about": "An empty level within 1.2 eV of the vacuum is left out.", "r²SCAN+rVV10": {"free_adsorbate": {"highest_filled": -11.13, "lowest_empty": -6.26}}}, "notes_on_the_results": {"doubts": ["In vdW-DF2 the lower product moved an atom of the slab by 1.8 Å, against 0.3 in r²SCAN+rVV10, and opened 26 bonds in all, against 2, so that value may be for another structure."]}, "runs_below": "They are those on the slab with its adsorbate, and any that ran out of memory. The references' had like inputs, and are left out with their warnings. The first steps were stopped after six on purpose, which the DFT code can call a failure.", "run_times": ["relaxations with a learned potential, and not DFT (71 atoms): 9 s on one shared H100.", "search for poses with the learned potential PET-MAD-S 1.6.0 and D3 (71 atoms): 803 s on 16 vCPUs (AMD EPYC).", "r²SCAN+rVV10 first steps from several poses in the DFT code, 3 runs (71 atoms): 186 to 484 s each on 8 vCPUs (AMD EPYC, Intel Xeon).", "r²SCAN+rVV10 relaxation, 4 runs (71 atoms): 146 to 366 s each on 8 vCPUs (AMD EPYC, Intel Xeon).", "r²SCAN+rVV10 single point, 3 runs (71 atoms): 299 to 1,163 s each on 8 vCPUs (Intel Xeon).", "run in the DFT code that needed more memory: 846 s on 8 vCPUs (Intel Xeon).", "r²SCAN+rVV10 single point (71 atoms): 835 s on 16 vCPUs (Intel Xeon).", "rev-vdW-DF2 relaxation, 2 runs (71 atoms): 109 to 174 s each on 8 vCPUs (Intel Xeon).", "rev-vdW-DF2 single point, 2 runs (71 atoms): 61 to 378 s each on 8 vCPUs (Intel Xeon).", "vdW-DF2 relaxation, 2 runs (71 atoms): 328 to 561 s each on 8 vCPUs (AMD EPYC, Intel Xeon).", "vdW-DF2 single point, 2 runs (71 atoms): 73 to 796 s each on 8 vCPUs (Intel Xeon)."]}